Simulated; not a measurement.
{"material": "amorphous Al₀.₉Si₀.₁O₁.₃₃N₀.₁₅ on 4H-SiC", "family": "amorphous insulators on GaN and silicon carbide", "design": {"channel": "4H-SiC", "host": "Al", "guest": "Si", "share": 0.1, "nitrogen": 0.1}, "what": "one cell of amorphous Al₀.₉Si₀.₁O₁.₃₃N₀.₁₅", "formula": "Al45N7O67Si5", "method": "Quenched from the melt with the learned potential PET-MAD, which also gave the vibrations, and relaxed with its cell in r²SCAN (our DFT code). The gap with vibrations is from one snapshot, so its difference from the gap at rest is noisy. A gap is at Γ. It passes over one filled level for every 20 anions, and up to as many empty ones that are spread over fewer than ten atoms. Our DFT code is version 0.2.0, and VASP is version 6.6.1, in our patched build r10. PET-MAD gives forces in two ways, as the gradient of its energy and by a quicker direct prediction, which needn't agree with it. This cell was quenched with the gradient, and the glasses in the method's own check against measurements with the direct forces. The optical permittivity is from r²SCAN in VASP.", "check_against_measurements": {"summary": "Barriers for holes were compared with 18 photoemission values from three groups, mostly of simple oxides on GaN. A change of insulator within one group's values was 0.63 eV off, against 1.03 eV for predicting no change, but among the metal oxides alone it was hardly better than predicting no change. Barriers for electrons failed the same check (1.6 eV off, no better than no change), and oxynitrides, the interface's own dipole and the other properties are unchecked.", "properties": {"barrier for holes": {"bar": "missed, with an error in a change of 0.63 eV, where 0.5 was allowed and predicting no change gives 1.03", "least_change_taken_as_resolved": "0.65 eV"}}, "failed": {"barrier for electrons": "an error in a change of 1.63 eV, against a bar of 0.50 and 1.60 for predicting no change"}}, "known_limit": "Against 12 measured cases on GaN and SiC, ten of this method's conduction edges were within about 0.8 eV, as often high as low. MgO's was about 3 eV too low, and that of an oxide of Al and Ti 1.5 eV too high. So a change in the barrier for electrons between insulators was no better than predicting none.", "caveats": ["By our own rule, a cell is partly crystallised if its cations' strongest Bragg peak is over half a perfect crystal's. Glassy ones have 0.15 to 0.4 of it, and some lie between.", "The hybrid's gaps of these glasses can miss those of real films by about 2 eV either way. Silica's is 9.9 eV against a measured 8.9 (Afanas'ev and Stesmans, 2000), and MgO's barriers on GaN are 2.3 eV for holes and 0.1 for electrons, against a measured 1.2 and 2.8 (Supardan and colleagues, 2019)."], "quench_ps": 13.8, "partly_crystallised": false, "density_g_cm3": 2.92, "optical_permittivity_zz": 2.781, "gap_ev": {"r2scan": 4.247, "hse06": 5.279, "dielectric_dependent_pbe0": 7.048, "dielectric_dependent_pbe0_with_vibrations": 6.701}, "cations": {"Al": {"anions_around": 4.4, "median_bond_angstrom": 1.813}, "Si": {"anions_around": 4.0, "median_bond_angstrom": 1.642}}, "largest_force_left_ev_angstrom": 0.013, "structure_from_learned_potential": {"lattice_angstrom": [[11.291, 0.0, 0.0], [0.0, 11.291, 0.0], [0.0, 0.0, 11.291]], "sites_fractional": [["O", 0.9821, 0.8511, 0.7958], ["O", 0.7822, 0.6806, 0.7889], ["Si", 0.8257, 0.4419, 0.2259], ["O", 0.7574, 0.3206, 0.4871], ["Al", 0.3501, 0.4879, 0.1054], ["O", 0.3892, 0.5726, 0.9802], ["O", 0.9271, 0.9754, 0.2385], ["Al", 0.5647, 0.4684, 0.6597], ["Al", 0.5188, 0.1326, 0.6214], ["O", 0.3375, 0.6361, 0.5046], ["O", 0.7074, 0.5052, 0.3036], ["O", 0.4286, 0.4701, 0.7514], ["Al", 0.0907, 0.4856, 0.21], ["Al", 0.7377, 0.7536, 0.4627], ["O", 0.8681, 0.0588, 0.8452], ["Al", 0.0032, 0.8727, 0.1333], ["O", 0.2944, 0.9542, 0.854], ["Si", 0.728, 0.4001, 0.8612], ["O", 0.5448, 0.4611, 0.5013], ["Al", 0.1246, 0.2493, 0.4295], ["O", 0.864, 0.4434, 0.8853], ["O", 0.9035, 0.9768, 0.6034], ["O", 0.7534, 0.3863, 0.1177], ["Al", 0.9047, 0.7373, 0.8713], ["O", 0.6023, 0.2981, 0.3024], ["O", 0.0949, 0.9269, 0.439], ["Al", 0.2883, 0.6134, 0.3488], ["O", 0.0965, 0.2262, 0.0813], ["N", 0.1231, 0.0413, 0.6573], ["N", 0.5592, 0.1963, 0.0838], ["O", 0.113, 0.3608, 0.5466], ["Al", 0.589, 0.6184, 0.257], ["Al", 0.6015, 0.1501, 0.3512], ["O", 0.0913, 0.7569, 0.5798], ["O", 0.7876, 0.7587, 0.2333], ["O", 0.6219, 0.4422, 0.9432], ["Al", 0.1896, 0.2417, 0.2072], ["Al", 0.4124, 0.3152, 0.7673], ["O", 0.4448, 0.595, 0.3192], ["O", 0.252, 0.149, 0.4691], ["Al", 0.8573, 0.552, 0.7456], ["O", 0.6116, 0.6931, 0.4004], ["Al", 0.6075, 0.3398, 0.1464], ["Si", 0.8965, 0.6784, 0.2845], ["O", 0.2939, 0.3469, 0.0554], ["O", 0.988, 0.6123, 0.8329], ["Al", 0.0609, 0.0072, 0.3114], ["O", 0.0825, 0.4536, 0.0498], ["Al", 0.3878, 0.2126, 0.0742], ["O", 0.6923, 0.8496, 0.9367], ["Al", 0.4101, 0.6112, 0.8263], ["O", 0.2766, 0.2749, 0.7096], ["Al", 0.1784, 0.3927, 0.6915], ["Al", 0.5804, 0.1981, 0.9254], ["O", 0.1183, 0.5942, 0.4101], ["O", 0.3901, 0.0647, 0.684], ["O", 0.3439, 0.2303, 0.2467], ["N", 0.9318, 0.5475, 0.2194], ["O", 0.4984, 0.1442, 0.4669], ["Al", 0.5553, 0.574, 0.0013], ["Al", 0.0694, 0.5163, 0.5381], ["O", 0.9764, 0.1828, 0.4758], ["O", 0.6929, 0.9467, 0.155], ["O", 0.2405, 0.7627, 0.3299], ["O", 0.1758, 0.5467, 0.6515], ["Al", 0.6473, 0.401, 0.4077], ["Al", 0.494, 0.6178, 0.4827], ["O", 0.293, 0.8688, 0.5938], ["N", 0.5325, 0.8655, 0.7622], ["O", 0.1121, 0.3975, 0.8362], ["Al", 0.7361, 0.8015, 0.0822], ["Si", 0.2728, 0.8781, 0.2464], ["O", 0.622, 0.6726, 0.1095], ["Al", 0.9776, 0.1166, 0.6219], ["Al", 0.0967, 0.762, 0.4125], ["Al", 0.3445, 0.9474, 0.0058], ["N", 0.7213, 0.4453, 0.7155], ["O", 0.754, 0.115, 0.3431], ["O", 0.6752, 0.0755, 0.6342], ["O", 0.7182, 0.8016, 0.6117], ["Si", 0.5878, 0.9276, 0.882], ["O", 0.5341, 0.2799, 0.678], ["O", 0.014, 0.7616, 0.2682], ["Al", 0.1589, 0.3173, 0.9676], ["Al", 0.1506, 0.0944, 0.0131], ["O", 0.871, 0.6792, 0.4282], ["Al", 0.3725, 0.118, 0.3567], ["Al", 0.7599, 0.132, 0.7713], ["O", 0.325, 0.7186, 0.7555], ["O", 0.4347, 0.2428, 0.9006], ["O", 0.9276, 0.4867, 0.6156], ["Al", 0.0355, 0.8928, 0.6541], ["O", 0.8856, 0.3346, 0.2961], ["N", 0.2966, 0.0819, 0.0732], ["O", 0.5031, 0.9581, 0.0015], ["O", 0.6282, 0.0667, 0.8565], ["O", 0.0491, 0.98, 0.0139], ["O", 0.1344, 0.3603, 0.3], ["O", 0.1715, 0.1749, 0.8809], ["O", 0.1087, 0.1479, 0.3011], ["Al", 0.6292, 0.7308, 0.7372], ["Al", 0.0123, 0.4876, 0.918], ["Al", 0.826, 0.3591, 0.6214], ["O", 0.557, 0.6301, 0.6328], ["Al", 0.9371, 0.9477, 0.9144], ["O", 0.7143, 0.257, 0.8649], ["O", 0.1416, 0.9247, 0.2038], ["O", 0.5577, 0.6494, 0.8616], ["O", 0.314, 0.9713, 0.349], ["N", 0.8981, 0.8096, 0.0187], ["O", 0.5127, 0.0549, 0.2706], ["O", 0.243, 0.5448, 0.2078], ["Al", 0.78, 0.9635, 0.2842], ["Al", 0.3758, 0.8886, 0.7298], ["O", 0.508, 0.4659, 0.1373], ["O", 0.8709, 0.2216, 0.6814], ["Al", 0.8509, 0.2269, 0.394], ["Al", 0.245, 0.6995, 0.6209], ["Al", 0.2465, 0.1044, 0.759], ["Al", 0.752, 0.9502, 0.5774], ["Al", 0.5662, 0.0356, 0.1278], ["Al", 0.2231, 0.996, 0.5224], ["O", 0.7458, 0.9072, 0.4242], ["O", 0.3416, 0.8434, 0.1276]]}, "structure_after_r2scan": {"lattice_angstrom": [[11.177, 0.067, 0.086], [0.067, 11.477, 0.007], [0.086, 0.007, 11.193]], "sites_fractional": [["O", 0.9813, 0.8502, 0.7928], ["O", 0.7819, 0.6789, 0.7917], ["Si", 0.8264, 0.441, 0.2238], ["O", 0.7573, 0.3254, 0.4851], ["Al", 0.3458, 0.4786, 0.1034], ["O", 0.3805, 0.5658, 0.9785], ["O", 0.9261, 0.9734, 0.2374], ["Al", 0.5691, 0.486, 0.6628], ["Al", 0.5169, 0.1264, 0.6282], ["O", 0.3392, 0.6386, 0.5024], ["O", 0.7096, 0.5069, 0.305], ["O", 0.4316, 0.4703, 0.7498], ["Al", 0.094, 0.4805, 0.2133], ["Al", 0.7471, 0.7588, 0.4684], ["O", 0.8682, 0.0574, 0.8401], ["Al", 0.0053, 0.8724, 0.1301], ["O", 0.2917, 0.9252, 0.8758], ["Si", 0.729, 0.3984, 0.8613], ["O", 0.5456, 0.4686, 0.5059], ["Al", 0.1258, 0.2477, 0.4256], ["O", 0.8662, 0.4416, 0.8833], ["O", 0.9046, 0.9793, 0.6005], ["O", 0.7513, 0.3898, 0.1157], ["Al", 0.9064, 0.7371, 0.8701], ["O", 0.599, 0.3018, 0.3049], ["O", 0.0896, 0.9235, 0.4381], ["Al", 0.2967, 0.6174, 0.3449], ["O", 0.0904, 0.2192, 0.0742], ["N", 0.1208, 0.0443, 0.6535], ["N", 0.563, 0.1945, 0.0852], ["O", 0.1146, 0.3611, 0.5427], ["Al", 0.6112, 0.639, 0.2611], ["Al", 0.5976, 0.1567, 0.3547], ["O", 0.0892, 0.7569, 0.5791], ["O", 0.7746, 0.7341, 0.2302], ["O", 0.62, 0.4431, 0.9407], ["Al", 0.1894, 0.2325, 0.1983], ["Al", 0.4174, 0.3174, 0.7677], ["O", 0.4581, 0.6069, 0.3162], ["O", 0.2495, 0.1474, 0.4722], ["Al", 0.8578, 0.5514, 0.7477], ["O", 0.6207, 0.699, 0.4102], ["Al", 0.6056, 0.3394, 0.1459], ["Si", 0.8978, 0.6737, 0.2786], ["O", 0.2865, 0.3392, 0.0613], ["O", 0.9893, 0.611, 0.8353], ["Al", 0.0593, 0.0062, 0.3104], ["O", 0.084, 0.4499, 0.0502], ["Al", 0.3895, 0.2108, 0.0758], ["O", 0.6926, 0.8535, 0.9329], ["Al", 0.4055, 0.6093, 0.8273], ["O", 0.282, 0.2823, 0.7012], ["Al", 0.1796, 0.3967, 0.6866], ["Al", 0.5799, 0.2005, 0.9238], ["O", 0.1154, 0.5933, 0.4061], ["O", 0.384, 0.0648, 0.693], ["O", 0.3444, 0.2248, 0.2481], ["N", 0.9347, 0.5426, 0.2205], ["O", 0.4946, 0.1441, 0.4725], ["Al", 0.549, 0.5699, 0.0033], ["Al", 0.0695, 0.5144, 0.5334], ["O", 0.9755, 0.1858, 0.4738], ["O", 0.6942, 0.9422, 0.1594], ["O", 0.237, 0.7618, 0.333], ["O", 0.1749, 0.5464, 0.6468], ["Al", 0.6443, 0.4052, 0.4072], ["Al", 0.4977, 0.6242, 0.482], ["O", 0.2876, 0.8688, 0.6006], ["N", 0.5289, 0.8686, 0.7633], ["O", 0.1145, 0.3963, 0.8342], ["Al", 0.7336, 0.7999, 0.0786], ["Si", 0.2735, 0.8773, 0.2557], ["O", 0.6167, 0.6724, 0.1031], ["Al", 0.975, 0.1173, 0.6193], ["Al", 0.0862, 0.7571, 0.4114], ["Al", 0.3467, 0.9451, 0.0178], ["N", 0.7218, 0.4471, 0.7159], ["O", 0.752, 0.12, 0.3449], ["O", 0.6761, 0.0745, 0.6333], ["O", 0.7245, 0.8061, 0.6171], ["Si", 0.5857, 0.9323, 0.881], ["O", 0.5402, 0.2657, 0.6883], ["O", 0.0117, 0.7596, 0.2563], ["Al", 0.1555, 0.3131, 0.966], ["Al", 0.1515, 0.0908, 0.0023], ["O", 0.8839, 0.6895, 0.4262], ["Al", 0.3709, 0.1167, 0.3603], ["Al", 0.7588, 0.1339, 0.7696], ["O", 0.321, 0.7131, 0.7543], ["O", 0.433, 0.2499, 0.906], ["O", 0.9271, 0.4874, 0.6131], ["Al", 0.0368, 0.8953, 0.6506], ["O", 0.8858, 0.3308, 0.2885], ["N", 0.2939, 0.0841, 0.0752], ["O", 0.5057, 0.9629, 0.0057], ["O", 0.6265, 0.0696, 0.855], ["O", 0.0478, 0.9793, 0.0107], ["O", 0.1351, 0.3524, 0.2952], ["O", 0.1754, 0.1755, 0.8725], ["O", 0.1105, 0.1429, 0.2993], ["Al", 0.6286, 0.7358, 0.743], ["Al", 0.0142, 0.4869, 0.9186], ["Al", 0.8265, 0.3609, 0.6195], ["O", 0.5589, 0.6394, 0.6342], ["Al", 0.9346, 0.9465, 0.912], ["O", 0.7177, 0.2574, 0.867], ["O", 0.1442, 0.9227, 0.2038], ["O", 0.5525, 0.6489, 0.863], ["O", 0.3124, 0.9694, 0.3604], ["N", 0.8976, 0.8104, 0.0185], ["O", 0.5144, 0.0567, 0.275], ["O", 0.2462, 0.5416, 0.2113], ["Al", 0.7786, 0.9747, 0.2868], ["Al", 0.3661, 0.8818, 0.742], ["O", 0.5004, 0.4558, 0.1312], ["O", 0.8688, 0.2236, 0.6795], ["Al", 0.8503, 0.2304, 0.3923], ["Al", 0.2424, 0.6997, 0.6192], ["Al", 0.2407, 0.1265, 0.7354], ["Al", 0.7533, 0.9514, 0.5788], ["Al", 0.5694, 0.0365, 0.1304], ["Al", 0.2227, 0.9912, 0.5177], ["O", 0.7497, 0.9084, 0.4237], ["O", 0.3557, 0.8478, 0.1428]]}, "run_times": ["r²SCAN and HSE06 on the channel's crystal in our DFT code (8 atoms): 8 s on 16 vCPUs (Intel Xeon).", "melt and quench of the insulator on the channel with PET-MAD, 10 runs (296 atoms): 666 to 1,850 s each on 16 vCPUs (AMD EPYC, Intel Xeon).", "r²SCAN relaxation of the stack in our DFT code, 10 runs (392 atoms): 153 to 398 s each on 16 vCPUs (AMD EPYC, Intel Xeon).", "melt, quench and vibrations of the glass with PET-MAD, on its energy's gradient, 6 runs (124 atoms): 4,010 to 4,184 s each on 4 vCPUs (AMD EPYC).", "r²SCAN relaxation of the glass in our DFT code, 6 runs (124 atoms): 104 to 525 s each on 16 vCPUs (AMD EPYC, Intel Xeon).", "levels of the glass in our DFT code, once with HSE06 and twice with dielectric-dependent PBE0, 6 runs (124 atoms): 136 to 225 s each on 16 vCPUs (AMD EPYC, Intel Xeon)."]}